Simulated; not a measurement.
{"formula": "LaYTe3", "space_group": "Cmcm", "property": "point defect", "of": {"defect": "Pr on La's site"}, "method": {"name": "HSE06 supercell at one k-point, with the atoms held where r²SCAN+rVV10 left them after a search in PBEsol, and corrected for its size, with the 4f electrons of Pr held in the core, as many as Pr³⁺ has", "program": "VASP 6.6.1, with our DFT code for the band gap and the permittivities, and pydefect 0.10.1 for the correction", "known_error": "This sort of defect wasn't checked systematically, but donors' levels deeper than 0.1 eV were 0.3 eV from measured ones on average, and anion vacancies' 0.5 eV; any level at which the 4f shell of Pr gains or loses an electron is missing, and so is any charge that needs one."}, "notes": ["Charges from +2 to −2 were calculated, in a supercell of 50 atoms whose images lie 10.9 Å apart. There, at one mean-value k-point, away from Γ, VASP relaxed 15 defect structures with PBEsol, and then, with r²SCAN+rVV10, the best at each charge that the defect held. A relaxation stops, often at its first step in the second functional, once it is predicted to gain under 4 meV more in the first or 8 meV in the second, and that gain is counted. One that runs out of steps may have up to 50 meV left. The size correction (after Kumagai and Oba) uses a static permittivity of 17 to 20 by axis.", "An electron that might trap itself beside it wasn't sought. Only the nearest neighbours are listed, so longer bonds may be left out.", "The remaining notes are on the crystal's structure and ground state.", "With spin–orbit coupling a gap in r²SCAN+rVV10 is usually too narrow, so it needn't be nearer the real one than the gap without."], "caution": "Some of these results are doubtful; see the notes after them.", "structure": {"cell": {"a": 4.362, "b": 14.216, "c": 10.85}, "sites": [["La", "4c", 0, 0.25, 0.25], ["Y", "4a", 0, 0, 0], ["Te", "4c", 0, 0.9134, 0.25], ["Te", "8f", 0, 0.3549, 0.562]], "relaxed_in": "r²SCAN+rVV10", "starting_structure": "a calculated one from the Alexandria database"}, "values": {"host_band_gap_eV": 0.57, "stable_charges": [0], "transition_levels": []}, "ground_state": {"method": "r²SCAN+rVV10", "program": "our DFT code", "energy_above_hull_meV_per_atom": 5, "magnetic_order": "none"}, "notes_on_the_results": {"notes": ["VASP then ran HSE06 on one of the defect's structures and on the perfect cell, with the atoms held. Those are the states that were stable in r²SCAN or might become so, and the hybrid hasn't tested any other charge. The valence-band top is the perfect cell's highest level, moved by r²SCAN's step from its k-point to the true top, and the gap of 0.6 eV is HSE06's by our DFT code. These values leave out spin–orbit coupling, which narrows the ground state's gap by 0.17 eV.", "The defect is neutral at every Fermi level, with no level found in the gap. No positive state was found to be stable in the gap. No negative state was found to be stable in the gap.", "Counting from the valence-band top, the study from r²SCAN+rVV10's energies, in the same gap, has no level in the gap.", "At a charge of 0, it has 8 Te at 3.17 to 3.70 Å, where La had 8 Te at 3.19 to 3.70 Å.", "The 4f electrons of Pr are held in the core, so any band edge, level or trapping that they would bring is left out. Much of the conduction-band bottom lies on La, whose 4f levels r²SCAN+rVV10 misplaces, so the defect's levels are less sure than usual.", "The remaining notes are on the crystal's structure and ground state.", "In r²SCAN+rVV10, a gap as narrow as this crystal's is often half the real one, or less."]}, "run_times": {"this_property": ["Our DFT code, r²SCAN single point, 2 runs (10 atoms): 12 s (48 k-points) and 18 s (108 k-points) on 4 vCPUs (AMD EPYC).", "Our DFT code, r²SCAN single point with band energies (10 atoms, 80 k-points, bands at 102 k-points): 14 s on 16 vCPUs (AMD EPYC).", "Our DFT code, r²SCAN single point with band energies (10 atoms, 80 k-points, bands at 19 k-points): 16 s on 4 vCPUs (AMD EPYC).", "Our DFT code, HSE06 single point with band energies (10 atoms, 48 k-points, bands at 1 k-point): 4.0 min on 16 vCPUs (AMD EPYC).", "Our DFT code, r²SCAN single point with band energies (10 atoms, 81 k-points, bands at 4 k-points): 12 s on 4 vCPUs (AMD EPYC).", "Our DFT code, r²SCAN DFPT Γ-point phonons, permittivity and Born charges with their ground state (10 atoms, 108 k-points, further k-points of its own for the field's response): 1.9 min on 16 vCPUs (AMD EPYC).", "pydefect, finite-size charge corrections, 12 runs: 2 to 4 s each on 4 vCPUs, summing to 31 s.", "Its runs, timed or not, include those on the perfect crystal, and the semilocal search for the defect's structures."]}}